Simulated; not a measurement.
{"formula": "SrCu2BSe4", "space_group": "I-42m", "property": "electric field gradients and quadrupole couplings", "method": {"name": "r²SCAN", "program": "dft", "known_error": "In our tests on 74 crystals, 83 quadrupole couplings of various elements lay typically 10% from the measured ones, and within 25% four times in five, though small ones can be far off."}, "notes": ["The gradients are for atoms at rest. Vzz is the tensor's principal value of largest size. A coupling is the size of eQVzz/h, for the isotope's tabulated quadrupole moment Q (Stone, IAEA, INDC(NDS)-0833, 2021)."], "caution": "Some of these results are doubtful; see the notes after them.", "values": {"sites": {"Sr": {"Vzz_1e21_V_per_m2": 0.99, "asymmetry": 0.0, "isotope": "87Sr", "quadrupole_coupling_size_MHz": 7.28, "highest_NQR_line_MHz": 1.21}, "Cu": {"Vzz_1e21_V_per_m2": 1.14, "asymmetry": 0.0, "Vzz_axis": "along c", "isotope": "63Cu", "quadrupole_coupling_size_MHz": 6.04, "highest_NQR_line_MHz": 3.02}, "B": {"Vzz_1e21_V_per_m2": 0.15, "asymmetry": 0.0, "isotope": "11B", "quadrupole_coupling_size_MHz": 0.148, "highest_NQR_line_MHz": 0.074}, "Se": {"Vzz_1e21_V_per_m2": -23.9, "asymmetry": 0.35}}}, "structure": {"cell": {"a": 6.426, "c": 7.892}, "sites": [["Sr", "2a", 0, 0, 0], ["Cu", "4d", 0, 0.5, 0.25], ["B", "2b", 0, 0, 0.5], ["Se", "8i", 0.1864, 0.1864, 0.3518]], "relaxed_in": "r²SCAN", "starting_structure": "a calculated one from the Alexandria database"}, "ground_state": {"method": "r²SCAN", "program": "dft", "energy_above_hull_meV_per_atom": 43, "magnetic_order": "none"}, "notes_on_the_results": {"notes": ["By Löwdin's projections, Cu's d orbitals hold 9.74 electrons, and dxy + dx²−y² − (dxz + dyz)/2 − dz² is −0.13, with z along the axis of Vzz. These counts move charge from anions to cations, so they compare only between sites with like neighbours, and to about 0.03 electron. A positive imbalance makes Vzz more positive, but uneven p orbitals, which aren't counted, often outweigh it.", "At Sr, B and Se, a coarser mesh of k-points may change the gradient by up to a quarter, or by 0.04 × 10²¹ V/m² where it is small."]}, "run_times": {"this_property": ["r²SCAN single point with electric field gradients (8 atoms, 14×14×14 k-mesh): 21 s on 16 vCPUs (AMD EPYC).", "r²SCAN single point with electric field gradients (8 atoms, 1,152 k-points): 40 s on 4 vCPUs (AMD EPYC).", "r²SCAN single point (8 atoms, 8×8×8 k-mesh): 48 s on 4 vCPUs (Intel Xeon).", "Together these used 11 vCPU-minutes."]}}